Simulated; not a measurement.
{"formula": "Tl2PbIn2Cl6", "space_group": "C2/m", "property": "electric field gradients and quadrupole couplings", "method": {"name": "r²SCAN+rVV10", "program": "dft", "known_error": "In our tests on 74 crystals, 83 quadrupole couplings of various elements lay typically 10% from the measured ones, and within 25% four times in five, though small ones can be far off."}, "notes": ["The gradients are for atoms at rest. Vzz is the tensor's principal value of largest size. A coupling is the size of eQVzz/h, for the isotope's tabulated quadrupole moment Q (Stone, IAEA, INDC(NDS)-0833, 2021). A site's number counts its element's sites in the structure's order.", "Spin–orbit coupling is left out, which can move the gradients at and beside Tl, Pb and In. In our tests it moved some heavy elements' by next to nothing, and Bi's in Bi₂Se₃ by over half.", "We haven't compared a gradient at Tl and Pb with measurement, so the known error doesn't cover it.", "The remaining notes are on the crystal's structure and ground state.", "Without spin–orbit coupling, the gap in r²SCAN+rVV10 of a halide of Tl or Pb is typically about 10% too narrow.", "With spin–orbit coupling a gap in r²SCAN+rVV10 is usually too narrow, so it needn't be nearer the real one than the gap without."], "caution": "Some of these results are doubtful; see the notes after them.", "structure": {"cell": {"a": 8.103, "b": 12.028, "c": 7.674, "beta": 103.71}, "sites": [["Tl", "4g", 0, 0.195, 0], ["Pb", "2c", 0, 0, 0.5], ["In", "4h", 0, 0.3593, 0.5], ["Cl", "4i", 0.1858, 0, 0.2193], ["Cl", "8j", 0.2093, 0.1735, 0.7001]], "relaxed_in": "r²SCAN+rVV10", "starting_structure": "a calculated one from the Alexandria database"}, "values": {"sites": {"Tl": {"Vzz_1e21_V_per_m2": 4.17, "asymmetry": 0.28}, "Pb": {"Vzz_1e21_V_per_m2": 4.17, "asymmetry": 0.33}, "In": {"Vzz_1e21_V_per_m2": -4.26, "asymmetry": 0.97, "isotope": "115In", "quadrupole_coupling_size_MHz": 79.5, "highest_NQR_line_MHz": 12.2}, "Cl1": {"Vzz_1e21_V_per_m2": 2.25, "asymmetry": 0.24, "Vzz_axis": "at 14° to its shortest bond (to Pb)", "isotope": "35Cl", "quadrupole_coupling_size_MHz": 4.45, "highest_NQR_line_MHz": 2.25}, "Cl2": {"Vzz_1e21_V_per_m2": -2.52, "asymmetry": 0.91, "Vzz_axis": "at 84° to its shortest bond (to Pb)", "isotope": "35Cl", "quadrupole_coupling_size_MHz": 4.97, "highest_NQR_line_MHz": 2.81}}}, "ground_state": {"method": "r²SCAN+rVV10", "program": "dft", "energy_above_hull_meV_per_atom": 81, "magnetic_order": "none"}, "notes_on_the_results": {"notes": ["By Löwdin's projections, Cl1's p orbital along the axis of Vzz holds 1.80 electrons, and the two across it 1.83 each on average; Cl2's p orbital along the axis of Vzz holds 1.85 electrons, and the two across it 1.79 each on average. These counts move charge from anions to cations, so they compare only between sites with like neighbours, and to about 0.03 electron. In our tests an imbalance of under 0.2 electron followed the gradient poorly.", "Where the asymmetry is near 1, Vzz's sign and axis say little."]}, "run_times": {"this_property": ["r²SCAN+rVV10 single point with electric field gradients (11 atoms, 5×5×5 k-mesh): 10 s on 16 vCPUs (Intel Xeon).", "r²SCAN+rVV10 single point (11 atoms, 5×5×5 k-mesh): 17 s on 16 vCPUs (Intel Xeon).", "Together these used 7.2 vCPU-minutes."]}}